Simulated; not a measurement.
{"series": "Ions by the loss of CO from FeClₙ(CO)2, in the gas", "what_changes": "the number of Cl ligands, n", "about": "These values are gathered from the members' own records, and the series may have further members that aren't given here. A pair of members is compared in the methods that have both. The methods disagree on it if two put it in opposite orders, each by more than any stated margin, and it's otherwise too close to tell if one is within that margin. Signs are counted likewise. A percentage is null where the mean size is within the margin. Agreement between methods doesn't show that they're right.", "quantities": [{"quantity": "the threshold at 0 K of dissociative ionisation, in eV", "methods_and_checks": ["A threshold is the least energy that an electron has to bring for the parts at rest, with no barrier or resonance calculated, and a negative one means that the step gives out energy. Single points in PySCF, in a triple-zeta basis with diffuse functions (quadruple zeta for CCSD(T)), on ωB97X-D3(BJ) structures, with a shared spin–orbit shift and, unless the value is vertical, zero-point energy. A member may never have been made. Each ion has the lowest form that any start reached. Other isomers weren't searched for, and may lie lower. The check that follows covers only the members that are marked as within it. On 16 measured thresholds of dissociative ionisation (of halomethanes, three hydrides and three carbonyls), ωB97M-V is off by a mean of 0.25 eV (2.1%), which passes the limit of 3% that was set beforehand, as do its trends."], "members": [{"member": "e⁻ + Fe(CO)2 → Fe(CO)⁺ + CO + 2 e⁻", "note": "ωB97M-V is 0.59 eV from CCSD(T) for this value, so the main value is unsure. CCSD(T) is unsure, since its triples move it by 0.94 eV for this value. Its own record has more doubts.", "ωB97M-V": 7.75, "PBE0-D3(BJ)": 8.15, "r²SCAN-D4": 8.6, "B2GP-PLYP-D3(BJ)": 8.51, "CCSD(T)": 8.35}, {"member": "e⁻ + FeCl(CO)2 → FeCl(CO)⁺ + CO + 2 e⁻", "note": "The methods disagree on the spin of FeCl(CO)2: the doublet is lower in r²SCAN-D4 and B2GP-PLYP-D3(BJ), by up to 0.22 eV. The relaxed FeCl(CO)2 is taken as the quartet in every method. In the reference determinant of B2GP-PLYP-D3(BJ), FeCl(CO)2 is a mixture of spins (⟨S²⟩ is 4.12, against 3.75 for a pure quartet), which makes B2GP-PLYP-D3(BJ) less sure.", "ωB97M-V": 8.76, "PBE0-D3(BJ)": 9.06, "r²SCAN-D4": 9.63, "B2GP-PLYP-D3(BJ)": 8.8, "CCSD(T)": 8.82}, {"member": "e⁻ + FeCl2(CO)2 → FeCl2(CO)⁺ + CO + 2 e⁻", "ωB97M-V": 10.15, "PBE0-D3(BJ)": 10.01, "r²SCAN-D4": 9.9, "B2GP-PLYP-D3(BJ)": 10.07, "CCSD(T)": 9.95}], "agreement": {"margin": 0.05, "all methods": {"on_each_member's_sign": {"agree": 3, "disagree": 0}, "on_each_pair's_order": {"agree": 3, "disagree": 0}}, "PBE0-D3(BJ) against ωB97M-V": {"on_each_member's_sign": {"agree": 3, "disagree": 0}, "on_each_pair's_order": {"agree": 3, "disagree": 0}, "mean_difference": 0.187, "mean_absolute_difference_as_percent_of_the_mean_size": 3.2, "mean_absolute_difference_in_changes_between_members_as_percent_of_their_mean_size": 22.5}, "r²SCAN-D4 against ωB97M-V": {"on_each_member's_sign": {"agree": 3, "disagree": 0}, "on_each_pair's_order": {"agree": 3, "disagree": 0}, "mean_difference": 0.49, "mean_absolute_difference_as_percent_of_the_mean_size": 7.4, "mean_absolute_difference_in_changes_between_members_as_percent_of_their_mean_size": 46.7}, "B2GP-PLYP-D3(BJ) against ωB97M-V": {"on_each_member's_sign": {"agree": 3, "disagree": 0}, "on_each_pair's_order": {"agree": 3, "disagree": 0}, "mean_difference": 0.24, "mean_absolute_difference_as_percent_of_the_mean_size": 3.3, "mean_absolute_difference_in_changes_between_members_as_percent_of_their_mean_size": 35.0}, "CCSD(T) against ωB97M-V": {"on_each_member's_sign": {"agree": 3, "disagree": 0}, "on_each_pair's_order": {"agree": 3, "disagree": 0}, "mean_difference": 0.153, "mean_absolute_difference_as_percent_of_the_mean_size": 3.2, "mean_absolute_difference_in_changes_between_members_as_percent_of_their_mean_size": 33.3}}}, {"quantity": "the threshold at 0 K of dissociative attachment, with the electron on what remains, in eV", "methods_and_checks": ["A threshold is the least energy that an electron has to bring for the parts at rest, with no barrier or resonance calculated, and a negative one means that the step gives out energy. Single points in PySCF, in a triple-zeta basis with diffuse functions (quadruple zeta for CCSD(T)), on ωB97X-D3(BJ) structures, with a shared spin–orbit shift and, unless the value is vertical, zero-point energy. A member may never have been made. Each ion has the lowest form that any start reached. Other isomers weren't searched for, and may lie lower. Thresholds of attachment aren't checked against measurements."], "members": [{"member": "e⁻ + Fe(CO)2 → Fe(CO)⁻ + CO", "note": "In the reference determinant of CCSD(T), Fe(CO)2 is a mixture of spins (⟨S²⟩ is 2.26, against 2.00 for a pure triplet), which makes CCSD(T) and B2GP-PLYP-D3(BJ) less sure. In ωB97M-V, Fe(CO)⁻ is a mixture of spins (⟨S²⟩ is 4.17, against 3.75 for a pure quartet), and no energy is corrected for that.", "ωB97M-V": 0.48, "PBE0-D3(BJ)": 0.6, "r²SCAN-D4": 0.64, "B2GP-PLYP-D3(BJ)": 1.18, "CCSD(T)": 0.45}, {"member": "e⁻ + FeCl(CO)2 → FeCl(CO)⁻ + CO", "note": "The methods disagree on the spin of FeCl(CO)2: the doublet is lower in r²SCAN-D4 and B2GP-PLYP-D3(BJ), by up to 0.22 eV. The relaxed FeCl(CO)2 is taken as the quartet in every method. In the reference determinant of B2GP-PLYP-D3(BJ), FeCl(CO)2 is a mixture of spins (⟨S²⟩ is 4.12, against 3.75 for a pure quartet), which makes B2GP-PLYP-D3(BJ) less sure. Its own record has more doubts.", "ωB97M-V": -0.66, "PBE0-D3(BJ)": -0.51, "r²SCAN-D4": -0.41, "B2GP-PLYP-D3(BJ)": -0.54, "CCSD(T)": -0.95}, {"member": "e⁻ + FeCl2(CO)2 → FeCl2(CO)⁻ + CO", "note": "In the reference determinant of CCSD(T), FeCl2(CO)⁻ is a mixture of spins (⟨S²⟩ is 4.19, against 3.75 for a pure quartet), which makes CCSD(T) and B2GP-PLYP-D3(BJ) less sure.", "ωB97M-V": -1.76, "PBE0-D3(BJ)": -1.84, "r²SCAN-D4": -2.01, "B2GP-PLYP-D3(BJ)": -1.45, "CCSD(T)": -1.81}], "agreement": {"margin": 0.05, "all methods": {"on_each_member's_sign": {"agree": 3, "disagree": 0}, "on_each_pair's_order": {"agree": 3, "disagree": 0}}, "PBE0-D3(BJ) against ωB97M-V": {"on_each_member's_sign": {"agree": 3, "disagree": 0}, "on_each_pair's_order": {"agree": 3, "disagree": 0}, "mean_difference": 0.0633, "mean_absolute_difference_as_percent_of_the_mean_size": 12.1, "mean_absolute_difference_in_changes_between_members_as_percent_of_their_mean_size": 10.3}, "r²SCAN-D4 against ωB97M-V": {"on_each_member's_sign": {"agree": 3, "disagree": 0}, "on_each_pair's_order": {"agree": 3, "disagree": 0}, "mean_difference": 0.0533, "mean_absolute_difference_as_percent_of_the_mean_size": 22.8, "mean_absolute_difference_in_changes_between_members_as_percent_of_their_mean_size": 22.3}, "B2GP-PLYP-D3(BJ) against ωB97M-V": {"on_each_member's_sign": {"agree": 3, "disagree": 0}, "on_each_pair's_order": {"agree": 3, "disagree": 0}, "mean_difference": 0.377, "mean_absolute_difference_as_percent_of_the_mean_size": 39.0, "mean_absolute_difference_in_changes_between_members_as_percent_of_their_mean_size": 25.9}, "CCSD(T) against ωB97M-V": {"on_each_member's_sign": {"agree": 3, "disagree": 0}, "on_each_pair's_order": {"agree": 3, "disagree": 0}, "mean_difference": -0.123, "mean_absolute_difference_as_percent_of_the_mean_size": 12.8, "mean_absolute_difference_in_changes_between_members_as_percent_of_their_mean_size": 11.6}}}]}